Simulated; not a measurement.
{"formula": "LiTlBe2Cl6", "space_group": "C2/c", "property": "electric field gradients and quadrupole couplings", "method": {"name": "r²SCAN+rVV10", "program": "dft", "known_error": "In our tests on 74 crystals, 83 quadrupole couplings of various elements lay typically 10% from the measured ones, and within 25% four times in five, though small ones can be far off."}, "notes": ["The gradients are for atoms at rest. Vzz is the tensor's principal value of largest size. A coupling is the size of eQVzz/h, for the isotope's tabulated quadrupole moment Q (Stone, IAEA, INDC(NDS)-0833, 2021). A site's number counts its element's sites in the structure's order.", "Spin–orbit coupling is left out, which can move the gradients at and beside Tl. In our tests it moved some heavy elements' by next to nothing, and Bi's in Bi₂Se₃ by over half.", "We haven't compared a gradient at Tl with measurement, so the known error doesn't cover it.", "The remaining notes are on the crystal's structure and ground state.", "Without spin–orbit coupling, the gap in r²SCAN+rVV10 of a halide of Tl or Pb is typically about 10% too narrow.", "With spin–orbit coupling a gap in r²SCAN+rVV10 is usually too narrow, so it needn't be nearer the real one than the gap without."], "caution": "Some of these results are doubtful; see the notes after them.", "structure": {"cell": {"a": 12.126, "b": 13.858, "c": 5.761, "beta": 96.99}, "sites": [["Li", "4e", 0, 0.1291, 0.25], ["Tl", "4e", 0, 0.6145, 0.25], ["Be", "8f", 0.2005, 0.0755, 0.7125], ["Cl", "8f", 0.1173, 0.1873, 0.5687], ["Cl", "8f", 0.1378, 0.4121, 0.2632], ["Cl", "8f", 0.1485, 0.0542, 0.0462]], "relaxed_in": "r²SCAN+rVV10", "starting_structure": "a calculated one from the Alexandria database"}, "values": {"sites": {"Li": {"Vzz_1e21_V_per_m2": -0.177, "asymmetry": 0.62, "isotope": "7Li", "quadrupole_coupling_size_MHz": 0.171, "highest_NQR_line_MHz": 0.091}, "Tl": {"Vzz_1e21_V_per_m2": 3.94, "asymmetry": 0.02}, "Be": {"Vzz_1e21_V_per_m2": -0.37, "asymmetry": 0.82, "isotope": "9Be", "quadrupole_coupling_size_MHz": 0.47, "highest_NQR_line_MHz": 0.26}, "Cl1": {"Vzz_1e21_V_per_m2": 9.81, "asymmetry": 0.65, "Vzz_axis": "towards a neighbouring Be", "isotope": "35Cl", "quadrupole_coupling_size_MHz": 19.4, "highest_NQR_line_MHz": 10.4}, "Cl2": {"Vzz_1e21_V_per_m2": 8.61, "asymmetry": 0.29, "Vzz_axis": "towards a neighbouring Be", "isotope": "35Cl", "quadrupole_coupling_size_MHz": 17.0, "highest_NQR_line_MHz": 8.62}, "Cl3": {"Vzz_1e21_V_per_m2": -9.35, "asymmetry": 0.81, "Vzz_axis": "at 89° to its shortest bond (to Be)", "isotope": "35Cl", "quadrupole_coupling_size_MHz": 18.5, "highest_NQR_line_MHz": 10.2}}}, "ground_state": {"method": "r²SCAN+rVV10", "program": "dft", "energy_above_hull_meV_per_atom": 52, "magnetic_order": "none"}, "notes_on_the_results": {"notes": ["By Löwdin's projections, Cl1's p orbital along the axis of Vzz holds 1.69 electrons, and the two across it 1.89 each on average; Cl2's p orbital along the axis of Vzz holds 1.68 electrons, and the two across it 1.85 each on average; Cl3's p orbital along the axis of Vzz holds 1.91 electrons, and the two across it 1.73 each on average. These counts move charge from anions to cations, so they compare only between sites with like neighbours, and to about 0.03 electron. In our tests an imbalance of under 0.2 electron followed the gradient poorly.", "Where the asymmetry is near 1, Vzz's sign and axis say little."]}, "run_times": {"this_property": ["r²SCAN+rVV10 single point with electric field gradients (20 atoms, 90 k-points): 16 s on 16 vCPUs (Intel Xeon).", "r²SCAN+rVV10 single point (20 atoms, 90 k-points): 21 s on 16 vCPUs (Intel Xeon).", "Together these used 9.9 vCPU-minutes."]}}